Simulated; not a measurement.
{"formula": "Y6Cu5", "space_group": "Immm", "property": "Bader charges", "method": {"name": "r²SCAN, with Bader's analysis of the density", "program": "our DFT code", "known_error": "In our tests on over 100 crystals, our DFT code's and VASP's mean charges of an element differed by 0.01 e in the median, and by about 0.3 e at most, in perchlorates, where our DFT code's match a calculation with all the electrons."}, "notes": ["Sites are numbered by element in the order of the structure's list, and are given only where an element's atoms differ by 0.05 e or more.", "A Bader charge is not an oxidation state: in a salt it's usually smaller, and in an alloy it also counts how the atoms share the space.", "Our own script averages the atoms' charges, and gives any maximum of the density on a bond between two like atoms of a non-metal or metalloid to those atoms.", "Electrons between the atoms, as in an electride, count as an atom's unless the density has a maximum there."], "values": {"mean_charges_e": {"Y": 1.42, "Cu": -1.71}, "charges_of_unlike_sites_e": {"Y1": 1.37, "Y2": 1.45, "Cu1": -1.91, "Cu2": -1.5, "Cu3": -1.81}, "mean_basin_volumes_Å3": {"Y": 18.4, "Cu": 27.1}}, "structure": {"cell": {"a": 4.855, "b": 6.944, "c": 14.588}, "sites": [["Y", "4g", 0, 0.2481, 0], ["Y", "8l", 0, 0.2497, 0.3351], ["Cu", "2b", 0, 0.5, 0.5], ["Cu", "4i", 0, 0, 0.1703], ["Cu", "4j", 0.5, 0, 0.3263]], "relaxed_in": "r²SCAN", "starting_structure": "a calculated one from the Alexandria database"}, "ground_state": {"method": "r²SCAN", "program": "our DFT code", "energy_above_hull_meV_per_atom": 71, "magnetic_order": "none"}, "run_times": {"this_property": ["Our DFT code, r²SCAN single point with Bader charges (11 atoms, 360 k-points): 24 s on 4 vCPUs (AMD EPYC)."]}}